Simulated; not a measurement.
{"formula": "BaHf(PO4)2", "space_group": "C2/m", "property": "point defect", "of": {"defect": "Ba on Hf's site"}, "method": {"name": "r²SCAN supercell at one k-point, searched from several starting structures in PBEsol, corrected for its size, and set against HSE06's band edges", "program": "VASP 6.6.1, with our DFT code for the band edges and the permittivity, and pydefect 0.10.1 for the correction"}, "notes": ["Charges from 0 to −2 were calculated, in a supercell of 48 atoms whose images lie 9.5 Å apart. There, at one mean-value k-point, away from Γ, VASP relaxed six defect structures with PBEsol, and then, with r²SCAN, the best at each charge that the defect held. A relaxation stops, often at its first step in the second functional, once it is predicted to gain under 4 meV more in the first or 8 meV in the second, and that gain is counted. One that runs out of steps may have up to 50 meV left. The size correction (after Kumagai and Oba) uses a static permittivity of 8.1 to 17.8 by axis.", "The band edges are HSE06's, by our DFT code, 6.8 eV apart. Aligned by the mean electrostatic potential, HSE06's valence-band top lies 0.81 eV below r²SCAN's, and its conduction-band bottom 0.43 eV above r²SCAN's, whose gap is 5.58 eV with the supercell's settings. These values leave out spin–orbit coupling, which narrows the ground state's gap by 0.02 eV. Unless it is said below, a deep level stays put while those edges move, so its depth changes by that edge's shift.", "The remaining notes are on the crystal's structure and ground state.", "The gap in r²SCAN is typically 20 to 30% too narrow, by our tests."], "caution": "Some of these results are doubtful; see the notes after them.", "structure": {"cell": {"a": 8.546, "b": 5.313, "c": 7.892, "beta": 93.46}, "sites": [["Ba", "2a", 0, 0, 0], ["Hf", "2c", 0, 0, 0.5], ["P", "4i", 0.3636, 0, 0.719], ["O", "4i", 0.2282, 0, 0.5828], ["O", "4i", 0.313, 0, 0.8991], ["O", "8j", 0.0349, 0.2637, 0.3111]], "relaxed_in": "r²SCAN", "starting_structure": "a calculated one from the Materials Project"}, "values": {"stable_charges": null, "transition_levels": null, "formation_energy_with_fermi_level_at_valence_band_top_eV": null, "formation_energy_with_fermi_level_in_mid_gap_eV": null}, "ground_state": {"method": "r²SCAN", "program": "our DFT code", "energy_above_hull_meV_per_atom": 0, "magnetic_order": "none"}, "notes_on_the_results": {"notes": ["The defect's levels aren't settled, since at a charge of 0 and −2 the whole cell rearranged. Started from the same rearrangement, the perfect supercell gains nothing that matters in PBEsol, so the rearrangement is the defect's own, and reaches too far for this cell.", "These further numbers aren't settled. States at a charge of 0 and −2 aren't counted, since the whole cell rearranged. If they are counted, then by r²SCAN's own states, at 0 and −2, (0/−2) lies 1.96 eV above the valence-band top. The formation energy in mid-gap is then 1.89 eV, under the conditions of growth that favour the defect most."], "on_the_method": {"known_error": "This sort of defect wasn't checked systematically, but donors' levels deeper than 0.1 eV were 0.4 eV from measured ones on average, and anion vacancies' 0.6 eV; formation energies were 0.5 eV off for Schottky and Frenkel pairs, nearly all in halides, and a like calculation of neutral oxygen vacancies was 0.8 eV off."}}, "run_times": {"this_property": ["Our DFT code, r²SCAN single point (12 atoms, 48 k-points): 9 s on 4 vCPUs (AMD EPYC).", "Our DFT code, HSE06 single point with band energies (12 atoms, 30 k-points, bands at 3 k-points): 56 s on 16 vCPUs (AMD EPYC).", "Our DFT code, r²SCAN single point with band energies (12 atoms, 108 k-points, bands at 4 k-points): 10 s on 4 vCPUs (AMD EPYC).", "Our DFT code, r²SCAN DFPT Γ-point phonons, permittivity and Born charges with their ground state (12 atoms, 48 k-points, further k-points of its own for the field's response): 26 s on 16 vCPUs (AMD EPYC).", "pydefect, finite-size charge corrections, 4 runs: 2 s each on 4 vCPUs (AMD EPYC), summing to 8 s.", "Its runs, timed or not, include those on the perfect crystal, and any on an element, but not those behind its hull of competing phases."]}}